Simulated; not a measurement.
{"formula": "Sr4Ga3Ge", "space_group": "Pmm2", "property": "relaxed structure and formation energy", "method": {"name": "r²SCAN", "program": "dft", "known_error": "On alloys and other crystals with few anions or none in our tests, it missed measured formation enthalpies by 0.05 eV per atom and volumes by 1.5% on average. Its competing phases and elements may have used any of our builds. Put on one zero, their energies agreed within 0.13 meV per atom in nine of ten, but about one magnetic run in fifty ended in another state."}, "notes": ["A learned potential took the relaxation's first steps, and DFT finished it. No distortion of lower symmetry was looked for, except any that an order of spins or orbitals brings, so the crystal may be unstable against one.", "The hull is built from a list of measured and predicted phases of these elements, in the same method. Most of those were relaxed by a learned potential and then loosely by DFT, which in a few left the potential's cell as it was.", "The states at the Fermi level are averaged over about 0.1 eV.", "A label such as Sr1 counts that element's sites, in the structure's order.", "The formation energy is relative to fcc Sr (ferromagnetic in r²SCAN, unlike the real metal; the moments lower that metal by about 8 meV per Sr atom), α-Ga and diamond Ge.", "Our list of phases has no other structure of this formula, so none was compared."], "structure": {"cell": {"a": 4.358, "b": 4.742, "c": 11.834}, "sites": [["Sr", "1a", 0, 0, 0], ["Sr", "1b", 0, 0.5, 0.4974], ["Sr", "1c", 0.5, 0, 0.2765], ["Sr", "1d", 0.5, 0.5, 0.7833], ["Ga", "1a", 0, 0, 0.6974], ["Ga", "1b", 0, 0.5, 0.2023], ["Ga", "1c", 0.5, 0, 0.5826], ["Ge", "1d", 0.5, 0.5, 0.0715]], "relaxed_in": "r²SCAN", "before_relaxation": {"source": "a calculated one from the Alexandria database", "space_group": "Pmm2", "cell": {"a": 4.402, "b": 4.757, "c": 11.867}, "sites": [["Sr", "1a", 0, 0, 0], ["Sr", "1b", 0, 0.5, 0.4981], ["Sr", "1c", 0.5, 0, 0.278], ["Sr", "1d", 0.5, 0.5, 0.7839], ["Ga", "1a", 0, 0, 0.6992], ["Ga", "1b", 0, 0.5, 0.2041], ["Ga", "1c", 0.5, 0, 0.5814], ["Ge", "1d", 0.5, 0.5, 0.0711]]}}, "values": {"formation_energy_eV_per_atom": -0.556, "energy_above_hull_meV_per_atom": 39, "cohesive_energy_eV_per_atom": 3.0, "band_gap_eV": 0.0, "states_at_fermi_level_per_eV_per_atom": 0.7, "unenhanced_sommerfeld_coefficient_mJ_per_K2_per_mol_of_atoms": 1.64, "density_g_per_cm3": 4.29, "volume_Å3_per_atom": 30.57, "magnetic_order": "none", "dimensions_of_bonding": 3, "is_polar": true, "nearest_neighbours_Å": {"Ga–Ga": 2.57, "Ga–Ge": 2.67, "Sr–Ge": 3.33, "Sr–Ga": 3.34}, "neighbours": {"Sr1": "4 Ge at 3.33 Å, 3 Ga (2 at 3.37 and 1 at 3.58 Å) and 6 Sr (2 at 3.93 and 4 at 4.12 Å)", "Sr2": "7 Ga (2 at 3.35, 4 at 3.37 and 1 at 3.49 Å) and 6 Sr (2 at 4.02 and 4 at 4.15 Å)", "Sr3": "5 Ga (4 at 3.34 and 1 at 3.62 Å), 2 Ge at 3.39 Å and 6 Sr (2 at 3.93 and 4 at 4.15 Å)", "Sr4": "6 Ga (2 at 3.36 and 4 at 3.38 Å), 1 Ge at 3.41 Å and 6 Sr (2 at 4.02 and 4 at 4.12 Å)", "Ga1 and Ga3": "2 Ga at 2.57 Å (116° apart) and 7 Sr at 3.35 to 3.62 Å", "Ga2": "2 Ge at 2.67 Å (109° apart) and 7 Sr (4 at 3.34, 2 at 3.37 and 1 at 3.49 Å)", "Ge": "2 Ga at 2.67 Å (109° apart) and 7 Sr (4 at 3.33, 2 at 3.39 and 1 at 3.41 Å)"}, "lowest_mixture_of_other_formulas": [{"formula": "SrGa2", "space_group": "P6/mmm", "share_of_atoms": 0.417, "formation_energy_eV_per_atom": -0.602, "structure_is_from": "the Materials Project"}, {"formula": "Sr2Ge", "space_group": "Pnma", "share_of_atoms": 0.375, "formation_energy_eV_per_atom": -0.649, "structure_is_from": "the Materials Project"}, {"formula": "Sr8Ga7", "space_group": "P2_13", "share_of_atoms": 0.208, "formation_energy_eV_per_atom": -0.481, "structure_is_from": "the Materials Project"}], "energy_above_that_mixture_meV_per_atom": 39}, "notes_on_the_results": {"notes": ["The relaxed crystal is itself among the listed phases, one from Alexandria.", "The relaxation ended with a net 0.12 μB in its cell of 8 atoms, which counts as only a trace, so the final run had no spin."]}, "run_times": {"relaxation_and_ground_state": ["The learned potential PET-MAD, first guess at the structure, which DFT may not use (8 atoms): 12 s on 4 vCPUs (Intel Xeon).", "r²SCAN single point, 4 runs (8 atoms): from 13 s (128 k-points, light settings) to 51 s (40 k-points, spin-polarised) on 4 vCPUs, summing to 1.9 min.", "r²SCAN relaxation (8 atoms, 168 k-points, spin-polarised, 5 steps): 2.6 min on 4 vCPUs (AMD EPYC).", "r²SCAN single point with band energies (8 atoms, 196 k-points, bands at 158 k-points): 52 s on 4 vCPUs (Intel Xeon Platinum 8488C).", "Together these used 22 vCPU-minutes."]}}